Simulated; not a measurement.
{"formula": "ScCo3Ru3P4", "space_group": "P-6m2", "property": "magnetic moments under pressure", "method": {"name": "r²SCAN, from cells of slightly less and more volume with the shape and atoms relaxed, at 0 K", "program": "dft", "known_error": "In our tests of r²SCAN on three strongly magnetic metals, the net moment's fall with pressure was within 12% of the measured one in two of them, but three times too small in YFe₂, and in 29 crystals whose d ln m/d ln V was 1 or more, another meta-GGA found no magnetic order in half, and typically differed by a factor of two in the rest."}, "notes": ["The remaining notes are on the crystal's structure and ground state.", "r²SCAN puts the magnetic metals Cr, Fe and Co too low in energy beside many of their compounds, so one that has been made can seem unstable, most of all where that element is among its competing phases.", "r²SCAN can give a metal moments that are too large, or that the real one lacks, and can choose the wrong order."], "caution": "The crystal's structure or ground state is in some doubt; see the notes after the results.", "structure": {"cell": {"a": 6.658, "c": 3.591}, "sites": [["Sc", "1a", 0, 0, 0], ["Co", "3k", 0.1984, 0.8016, 0.5], ["Ru", "3j", 0.5309, 0.4691, 0], ["P", "1c", "1/3", "2/3", 0], ["P", "3k", 0.817, 0.183, 0.5]], "relaxed_in": "r²SCAN", "starting_structure": "a calculated one, made by putting other elements into a structure from the Materials Project or the Crystallography Open Database and relaxing it with the learned potential PET-OMat"}, "values": {"log_moment_slope_with_log_volume": 4.41, "hydrostatic_bulk_modulus_GPa": 229}, "ground_state": {"method": "r²SCAN", "program": "dft", "energy_above_hull_meV_per_atom": 18, "magnetic_order": "antiferromagnetic", "kind_of_order_is_decided_in_this_method": false}, "notes_on_the_results": {"notes": ["With 2% less and more volume (steps of 0.02 in ln V), and the shape and atoms relaxed, in the same magnetic order, the pressure changes by +4.81 and −4.35 GPa, which is a bulk modulus of 229 GPa. Each 1% of volume changes a by 0.34% and c by 0.31%.", "The integral of the spin density's size, which is 0.26 μB per atom, changes by −8.96% when squeezed and by +8.69% when stretched, so d ln m/d ln V is 4.41.", "The remaining notes are on the crystal's structure and ground state.", "The magnetic order is undecided, since the lowest states are too close to rank with confidence."]}, "run_times": {"this_property": ["r²SCAN relaxation in a fixed cell, 6 runs (22 atoms, 300 k-points, spin-polarised): from 93 s (2 steps) to 4.7 min (4 steps) on 16 vCPUs, summing to 14 min."]}}